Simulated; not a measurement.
{"formula": "Ta3V8Pt", "space_group": "R3m", "property": "orbital make-up of the electronic states", "method": {"name": "r²SCAN, with Löwdin's projections of the states", "program": "our DFT code", "known_error": "In our tests on 61 crystals, our DFT code and VASP agreed within 0.05 eV on a centre and 1 point on a share nine times in ten, but another choice of orbitals often changes a share by 10 to 60% of itself, and typically moves a centre by 0.1 eV, or by 0.3 for an early metal's d and 0.7 for a metal's p."}, "notes": ["Our DFT code projects the states on free atoms' orbitals, made orthogonal by Löwdin's method, and our own script averages over energy, so counts and shares are approximate.", "A shell's centre is the mean energy of the middle 80% of its filled states, over all its element's atoms, and its marks are the means around their 10% and 90% points. Its count includes its share of the bonds, so a formally empty shell has one too.", "Energies are from the Fermi level, and states are counted down to −12 eV, or −17 for Ta 5d and V 3d. A shell may have gaps between its marks, so its centre is a mean and needn't be a level. Weight in a distant band can pull a mark far out, and the centre too.", "Densities of states are of both spins, and are converged to about 5%, except beside narrow peaks and in dips. Those at the Fermi level are averaged over about 0.1 eV, so beside a steep edge they take in its tail.", "The rest of the states lies in shells that aren't named, such as most elements' outer s, or in no orbital, as between the atoms. Most metals' empty p shells aren't projected on, so their neighbours' counts and shares take in part of that weight.", "These states are calculated without spin–orbit coupling, which would split Pt 5d and Ta 5d."], "structure": {"cell": {"a": 5.009, "c": 24.186}, "sites": [["Ta", "3a", 0, 0, 0], ["Ta", "3a", 0, 0, 0.1239], ["Ta", "3a", 0, 0, 0.4982], ["V", "3a", 0, 0, 0.3116], ["V", "3a", 0, 0, 0.8124], ["V", "9b", 0.1653, 0.8347, 0.3937], ["V", "9b", 0.1666, 0.8334, 0.896], ["Pt", "3a", 0, 0, 0.6228]], "relaxed_in": "r²SCAN", "starting_structure": "a calculated one from the Alexandria database"}, "values": {"filled_shells": {"Ta 5d": {"electrons_per_atom": 4.0, "centre_eV": -1.9, "lower_mark_eV": -4.0, "upper_mark_eV": -0.7}, "V 3d": {"electrons_per_atom": 4.0, "centre_eV": -1.6, "lower_mark_eV": -3.6, "upper_mark_eV": -0.5}, "Pt 5d": {"electrons_per_atom": 8.8, "centre_eV": -4.14, "lower_mark_eV": -4.8, "upper_mark_eV": -2.2}}, "states_at_the_fermi_level_per_eV_per_atom": 0.88, "mean_states_per_eV_per_atom_in_ranges_from_the_fermi_level": {"−1.5 to 0 eV": 1.38, "−0.3 to 0 eV": 0.73, "0 to 0.3 eV": 0.97, "0 to 1.5 eV": 0.9}, "shares_at_the_fermi_level_percent": {"V 3d": 64, "Ta 5d": 22, "Pt 5d": 6, "the rest": 8}, "states_at_the_fermi_level_per_eV_per_atom_of_its_element": {"Ta 5d": 0.76, "V 3d": 0.85, "Pt 5d": 0.61}}, "ground_state": {"method": "r²SCAN", "program": "our DFT code", "energy_above_hull_meV_per_atom": 86, "magnetic_order": "none"}, "notes_on_the_results": {"notes": ["Within 1.5 eV of the Fermi level the density of states, per eV and atom and averaged over about 0.1 eV, is highest (2.17) at −1.10 eV. It stays above half of that from −1.98 to −0.58 eV, which reaches beyond those 1.5 eV. Within 1.5 eV of the Fermi level it is lowest (0.59) at −0.40 eV."]}, "run_times": {"this_property": ["Our DFT code, r²SCAN single point with density of states (12 atoms, 8×8×8 k-mesh, 15×15×15 k-mesh for the density of states): 47 s on 16 vCPUs (AMD EPYC)."]}}